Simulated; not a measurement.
{"formula": "Cu2ZnGeTeS3", "space_group": "Cm", "property": "relaxed structure and formation energy", "method": {"name": "r²SCAN", "program": "dft", "known_error": "On compounds other than oxides and halides in our tests, it missed measured formation enthalpies by 0.06 eV per atom and volumes by 1.6% on average. Its competing phases and elements may have used one too. Put on one zero, their energies agreed within 0.13 meV per atom in nine of ten, but about one magnetic run in fifty ended in another state."}, "notes": ["A learned potential took the relaxation's first steps, and DFT finished it. No distortion of lower symmetry was looked for, except any that an order of spins or orbitals brings, so the crystal may be unstable against one.", "The values with spin–orbit coupling rest on a further run, with no atom moved. All the others leave it out.", "The hull is built from a list of measured and predicted phases of these elements, in the same method. Most of those were relaxed by a learned potential and then loosely by DFT, which in a few left the potential's cell as it was.", "In our tests the cohesive energies of 22 transition metals missed by 0.4 eV per atom on average, and a compound carries its elements' errors in proportion.", "A label such as S1 counts that element's sites, in the structure's order.", "The formation energy is relative to fcc Cu, hcp Zn, diamond Ge, trigonal Te and orthorhombic S₈.", "Our list of phases has no other structure of this formula, so none was compared.", "r²SCAN puts Cu's and Ag's filled d levels too high, so such a compound's gap is typically 0.6 to 1.1 eV too narrow, and can close."], "caution": "Some of these results are doubtful; see the notes after them.", "structure": {"cell": {"a": 7.785, "b": 7.657, "c": 6.694, "beta": 124.89}, "sites": [["Cu", "4b", 0, 0.2198, 0], ["Zn", "2a", 0.4911, 0, 0.457], ["Ge", "2a", 0.9678, 0, 0.4671], ["Te", "2a", 0.3682, 0, 0.7469], ["S", "2a", 0.8589, 0, 0.7168], ["S", "4b", 0.3564, 0.2598, 0.2177]], "relaxed_in": "r²SCAN", "before_relaxation": {"source": "a calculated one from the Open Quantum Materials Database", "space_group": "Cm", "cell": {"a": 7.873, "b": 7.752, "c": 6.76, "beta": 124.98}, "sites": [["Cu", "4b", 0, 0.2217, 0], ["Zn", "2a", 0.4929, 0, 0.4577], ["Ge", "2a", 0.9686, 0, 0.4669], ["Te", "2a", 0.3702, 0, 0.7478], ["S", "2a", 0.8615, 0, 0.7197], ["S", "4b", 0.3564, 0.2589, 0.2165]]}}, "values": {"formation_energy_eV_per_atom": -0.44, "energy_above_hull_meV_per_atom": 52, "cohesive_energy_eV_per_atom": 3.47, "band_gap_eV": 0.44, "gap_is_direct": true, "least_direct_gap_eV": 0.44, "density_g_per_cm3": 4.96, "volume_Å3_per_atom": 20.46, "magnetic_order": "none", "formation_energy_with_spin_orbit_eV_per_atom": -0.438, "band_gap_with_spin_orbit_eV": 0.43, "least_direct_gap_with_spin_orbit_eV": 0.43, "dimensions_of_bonding": 3, "is_polar": true, "nearest_neighbours_Å": {"Ge–S": 2.27, "Cu–S": 2.29, "Zn–S": 2.35, "Cu–Te": 2.56}, "neighbours": {"Cu": "3 S (2 at 2.29 and 1 at 2.30 Å) and 1 Te at 2.56 Å [CuS₃Te, with angles of 101 to 117°]", "Zn": "3 S (1 at 2.35 and 2 at 2.39 Å) and 1 Te at 2.61 Å [ZnS₃Te tetrahedron, angles 105 to 113°]", "Ge": "3 S (1 at 2.27 and 2 at 2.30 Å) and 1 Te at 2.56 Å [GeS₃Te tetrahedron, angles 106 to 113°]", "Te": "2 Cu at 2.56 Å, 1 Ge at 2.56 Å and 1 Zn at 2.61 Å", "S1": "1 Ge at 2.27 Å, 2 Cu at 2.29 Å and 1 Zn at 2.35 Å", "S2": "2 Cu at 2.29 and 2.30 Å, 1 Ge at 2.30 Å and 1 Zn at 2.39 Å"}, "shortest_distances_of_other_pairs_Å": {"Cu–Cu": 3.37, "Cu–Zn": 3.66, "Zn–Ge": 3.67, "Cu–Ge": 3.68}, "lowest_mixture_of_other_formulas": [{"formula": "Cu2ZnGeS4", "space_group": "I-4", "share_of_atoms": 0.667, "formation_energy_eV_per_atom": -0.566, "structure_is_from": "our own calculations"}, {"formula": "Cu5Ge2Te7", "space_group": "C2", "share_of_atoms": 0.233, "formation_energy_eV_per_atom": -0.136, "structure_is_by_analogy": true}, {"formula": "ZnS", "space_group": "F-43m", "share_of_atoms": 0.083, "formation_energy_eV_per_atom": -0.982, "structure_is_from": "the Materials Project"}, {"formula": "GeTe", "space_group": "R-3m", "share_of_atoms": 0.017, "formation_energy_eV_per_atom": -0.066, "structure_is_from": "Alexandria"}], "energy_above_that_mixture_meV_per_atom": 52}, "notes_on_the_results": {"notes": ["With a gap as narrow as this crystal's, r²SCAN can put the wrong valley lowest, as it does in Ge.", "Through its 1 Te and 3 S, Cu shares corners with 4 Cu (Cu–S/Te–Cu 95 to 117°), 4 Zn and 4 Ge. Through its 1 Te and 3 S, Zn shares corners with 8 Cu and 4 Ge. Through its 1 Te and 3 S, Ge shares corners with 8 Cu and 4 Zn.", "No moments survive from a start with parallel spins.", "The band gap is direct, at Γ.", "Spin–orbit coupling changes the gap by at most a third, and on average narrows the direct gaps by under a third of the least one, so the bands are taken not to be inverted by it."]}, "run_times": {"relaxation_and_ground_state": ["The learned potential PET-MAD, first guess at the structure, which DFT may not use (8 atoms): 9 s on 4 vCPUs (Intel Xeon).", "r²SCAN single point, 4 runs (8 atoms): from 5 s (75 k-points) to 36 s (256 k-points) on 4 vCPUs (AMD EPYC), summing to 63 s.", "r²SCAN relaxation (8 atoms, 128 k-points, 6 steps): 22 s on 4 vCPUs (AMD EPYC 9R45).", "r²SCAN single point with band energies, 2 runs (8 atoms, 128 k-points): 10 s (bands at 5 k-points) and 44 s (bands at 227 k-points) on 4 vCPUs (Intel Xeon 6975P-C).", "r²SCAN+SOC single point with band energies, 2 runs (8 atoms, 75 k-points): 29 s (bands at 9 k-points) and 43 s (with a search for the band edges over many further k-points) on 4 vCPUs.", "Together these used 15 vCPU-minutes."]}}